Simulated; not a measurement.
{"step": "H in the O vacancy → the vacancy + H on a nearby anion, in a cell of charge +1", "site": "a vacancy of O", "place": "4.8 Å into the amorphous Al₂O₃ from interface 1, the Ga face, (0001), of Al₀.₂₅Ga₀.₇₅N under Al₂O₃", "stack": "Al₂O₃ on Al₀.₂₅Ga₀.₇₅N(0001)", "series": ["the reactions of one O vacancy (at O207, a vacancy of O) in a stack of Al₂O₃ on Al₀.₂₅Ga₀.₇₅N(0001), by the reagent", "the step H in the O vacancy → the vacancy + H on a nearby anion, in a cell of charge +1, at the O vacancy of amorphous Al₂O₃ in a stack of Al₂O₃ on Al₀.₂₅Ga₀.₇₅N(0001), by its depth at interface 1, the Ga face, (0001), of Al₀.₂₅Ga₀.₇₅N under Al₂O₃", "H in the O vacancy → the vacancy + H on a nearby anion, in a cell of charge +1, at the vacancy that O207 leaves in a stack of Al₂O₃ on Al₀.₂₅Ga₀.₇₅N(0001), and in stacks of the same bonding, by the channel's share of Al"], "model": "The clean cell has 285 atoms and is 11.5 × 11.5 Å in the plane. It repeats 13 Å of Al₀.₂₅Ga₀.₇₅N and 11 Å of amorphous Al₂O₃, with no vacuum. The cell is a periodic stack of 13 Å of Al₀.₂₅Ga₀.₇₅N(0001), at GaN's r²SCAN lattice in the plane, and 11 Å of amorphous Al₂O₃, of about 3.2 g/cm³. The alloy's Al atoms lie at random, while its band edges are those of an ordered crystal. The channel's two faces have 12 N–Al, 10 Ga–O, 4 Al–O, 3 N–H and 1 Ga–H bonds. The film has just enough oxygen to close every shell. The learned potentials NEP89 and PET-MAD melted the film and cooled it over about 110 ps, with restraints that kept the faces' chosen bonds, the layers and a small dipole, and hindered its crystallising. It was chosen from several such quenches for a clean gap and a weak field in the channel, in r²SCAN, as Al₂O₃ on GaN(0001), whose elements were then changed. r²SCAN made and undid 24 defects in it, to let it settle, and relaxed its atoms and its period. A real interface has many local structures, and this is only one model. The disorder of so small a cell leaves a built-in field of about 0.6 V/nm in the film, in HSE06, which shifts its levels with depth. The Al₂O₃ has partly ordered, following the crystal, with its O in five planes, so it is no true glass, though its band edges are taken as the glass's.", "method": "Plane-wave PAW DFT in our DFT code, with waves that fade out about a cutoff of 510 eV and end at 561, the one k-point (¼, ¼, ¼) and 0.01 eV of Gaussian smearing. A model of springs sketched routes for this step, with its possible partners and the sides from which they meet. A learned potential followed those, and proposed 4 routes. The meta-GGA r²SCAN took a single point at each one's top, and relaxed the ends of each, with all atoms free in a fixed lattice. It ran a climbing-image nudged elastic band of five inner images on 2 of them, and the one with about the lowest top is given, with a preference for the named bonds and for low ends. The screened hybrid HSE06 then relaxed that route's ends and band again. The values in the double range-separated hybrid HISS are single points on HSE06's structures. A charge's periodic images are removed by this study's own solution of Komsa and Pasquarello's model for layered dielectrics. A band edge is the bulk's in the same functional, lined up by the potential in its layer. Every functional's start, top and end were solved with a search for lower electronic states. This is one step at one site of one model, and another mechanism can be lower. The energies have no vibrations, tunnelling or temperature.", "known_errors": "Against 10 measured activation energies of H₂'s reaction with dangling bonds and of the H's loss, with zero-point terms, HSE06 was 0.35 eV off on average (16% of their size). That missed our marks, but beat predicting no change between like cases. The others' mean misses were: HISS 0.36 eV (17%), r²SCAN 0.39 eV (18%). At the Si and Ge of a channel, its barriers counted from H₂ in the gas were on average 0.33 eV too low (21%), and its energies to free an H atom 0.48 eV too high (18%). Some of the measured barriers count from H₂ dissolved in the oxide, which could move that first error by 0.1 eV (6%) either way. Those are all in Si, SiGe, SiC or SiO₂, and no other material's, passivant's or step's energy was checked. In 162 cases drawn at random, a wider search from another seed found a top over 0.1 eV lower in r²SCAN for 11, by up to 1.05 eV (65% of its barrier). In 124 cases, VASP's r²SCAN barrier on the same structures differed by 0.01 eV on average (0.9%).", "conventions": "The reaction energy is the end's less the start's. Each is this route's own local minimum, with the reactants or the products side by side, and their lowest form can lie well under it. Atoms keep their numbers in the clean stack, but for added ones and the site's own H, which follow those, and z runs across the layers. Each near atom is given in one periodic image, so a bond may cross the cell's edge. An IAO charge is an atom's charge in our DFT code's intrinsic atomic orbitals. This thin cell's gap is wider than the bulk's, so it can hold a carrier on atoms that it would leave in a thick layer.", "bonds_in_HSE06": {"broken": ["Al174–H286", "Al218–H286"], "formed": ["Al174–Al218", "O278–H286"]}, "barrier_eV": {"HSE06": 2.39, "HISS": 2.71, "r²SCAN": 2.44}, "reverse_barrier_eV": {"HSE06": 0.74, "HISS": 0.8, "r²SCAN": 0.61}, "reaction_energy_eV": {"HSE06": 1.64, "HISS": 1.91, "r²SCAN": 1.83}, "agreement_of_the_functionals": {"spread_of_the_barrier": "0.32 eV, or 13% of HSE06's barrier", "all_give_the_reaction_energy_one_sign": true}, "paths": {"HSE06": {"distance_along_it_angstrom": [0.0, 0.43, 1.25, 1.85, 2.22, 2.64, 2.98], "uncorrected_energy_eV": [0.0, 0.07, 0.94, 2.39, 1.98, 1.7, 1.64], "lengths_angstrom": {"Al174–Al218": [3.18, 3.16, 2.94, 2.79, 2.7, 2.66, 2.66], "Al174–H286": [1.67, 1.67, 1.75, 2.17, 2.48, 2.79, 2.97], "Al218–H286": [1.63, 1.6, 1.66, 1.74, 1.96, 2.21, 2.32], "O278–H286": [2.63, 2.43, 1.88, 1.24, 1.0, 0.97, 0.97]}}, "r²SCAN": {"distance_along_it_angstrom": [0.0, 0.43, 0.89, 1.39, 1.89, 2.42, 2.95], "uncorrected_energy_eV": [0.0, 0.08, 0.37, 1.3, 2.44, 1.99, 1.83], "lengths_angstrom": {"Al174–Al218": [3.19, 3.17, 3.06, 2.9, 2.78, 2.68, 2.66], "Al174–H286": [1.67, 1.67, 1.67, 1.83, 2.2, 2.64, 2.98], "Al218–H286": [1.63, 1.6, 1.62, 1.67, 1.75, 2.09, 2.32], "O278–H286": [2.62, 2.43, 2.17, 1.77, 1.23, 0.98, 0.98]}}}, "hydrogen's_vibrations_in_r²SCAN": {"moving_atoms_with_all_others_held": ["H286"], "harmonic_modes_per_cm": {"start": [695, 894, 2159], "top": ["1247i", 900, 1708], "end": [751, 977, 3481]}, "zero_point_energy_to_add_eV": {"barrier": {"H": -0.071, "D": -0.05}, "reverse_barrier": {"H": -0.161, "D": -0.114}, "reaction_energy": {"H": 0.091, "D": 0.064}}}, "rates": {"about": "Estimates as (kT/h) exp(−barrier/kT), with any zero-point term above, and with no entropy or tunnelling. They are for atoms that already lie as at that end, so the supply of a reactant isn't in them. A barrier under 0.15 eV has none, nor has a path with no top between its ends, or an end that is held or that lies over a dip. The isotope ratio is from the harmonic partition functions of the modes above. An error of 0.1 eV is a factor of 18 at 125 °C, and of 6 at 400 °C.", "forward at 125 °C": {"log10_per_second": {"HSE06": -16.4, "HISS": -20.5, "r²SCAN": -17.1}, "spread_in_decades": 4.1, "rate_over_that_with_D_for_every_moving_H": 2.0}, "forward at 400 °C": {"log10_per_second": {"HSE06": -4.2, "HISS": -6.6, "r²SCAN": -4.6}, "spread_in_decades": 2.4, "rate_over_that_with_D_for_every_moving_H": 1.7}, "reverse at 125 °C": {"log10_per_second": {"HSE06": 5.6, "HISS": 4.8, "r²SCAN": 7.2}, "spread_in_decades": 2.4, "rate_over_that_with_D_for_every_moving_H": 4.2}, "reverse at 400 °C": {"log10_per_second": {"HSE06": 8.8, "HISS": 8.4, "r²SCAN": 9.8}, "spread_in_decades": 1.4, "rate_over_that_with_D_for_every_moving_H": 2.5}}, "electrons_in_HSE06": {"gap of Al₀.₂₅Ga₀.₇₅N, eV": 3.71, "start": {"iao_charges": {"H286": -0.29, "Al174": 1.3, "Al218": 1.29, "Al178": 1.33, "O278": -0.9}}, "top": {"iao_charges": {"H286": 0.23, "Al174": 1.01, "Al218": 1.03, "Al178": 1.3, "O278": -0.81}, "localised orbitals over the valence edge of Al₀.₂₅Ga₀.₇₅N": [{"eV": 0.84, "spin": "both", "filling": 1.0, "largest_shares": {"H286": 0.21, "Al218": 0.15, "Al174": 0.15, "O278": 0.14}}]}, "end": {"iao_charges": {"H286": 0.42, "Al174": 0.96, "Al218": 0.89, "Al178": 1.27, "O278": -0.72}, "localised orbitals over the valence edge of Al₀.₂₅Ga₀.₇₅N": [{"eV": 1.07, "spin": "both", "filling": 1.0, "largest_shares": {"Al218": 0.28, "Al174": 0.24, "O217": 0.11, "O175": 0.06}}]}}, "ends_in_HSE06": {"start": [{"atom": "H286", "bonds_angstrom": {"Al218": 1.626, "Al174": 1.674}, "bond_angles_degrees": [149.5]}, {"atom": "Al174", "bonds_angstrom": {"H286": 1.674, "O217": 1.712, "O206": 1.761, "O169": 1.766}, "bond_angles_degrees": [84.1, 108.3, 109.0, 111.0, 114.1, 127.8]}, {"atom": "Al218", "bonds_angstrom": {"H286": 1.626, "O278": 1.715, "O274": 1.769, "O175": 1.777}, "bond_angles_degrees": [90.8, 103.8, 107.1, 115.8, 118.8, 119.2]}, {"atom": "Al178", "bonds_angstrom": {"O217": 1.749, "O197": 1.755, "O170": 1.766, "O281": 1.838}, "bond_angles_degrees": [97.2, 99.9, 109.3, 109.7, 109.8, 126.6]}, {"atom": "O278", "bonds_angstrom": {"Al218": 1.715, "Al228": 1.77, "Al200": 1.896}, "bond_angles_degrees": [95.1, 124.6, 133.3]}], "end": [{"atom": "H286", "bonds_angstrom": {"O278": 0.972}}, {"atom": "Al174", "bonds_angstrom": {"O217": 1.748, "O206": 1.828, "O169": 1.843, "Al218": 2.655}, "bond_angles_degrees": [101.1, 102.3, 104.5, 107.9, 117.0, 122.1]}, {"atom": "Al218", "bonds_angstrom": {"O274": 1.826, "O175": 1.828, "O278": 1.94, "Al174": 2.655}, "bond_angles_degrees": [93.2, 94.9, 95.7, 108.4, 111.1, 148.7]}, {"atom": "Al178", "bonds_angstrom": {"O217": 1.755, "O197": 1.771, "O170": 1.787, "O281": 1.854}, "bond_angles_degrees": [95.0, 97.3, 107.9, 109.1, 114.5, 126.8]}, {"atom": "O278", "bonds_angstrom": {"H286": 0.972, "Al228": 1.873, "Al218": 1.94, "Al200": 2.145}, "bond_angles_degrees": [91.5, 94.3, 100.3, 106.9, 119.7, 136.7]}]}, "near_atoms_in_HSE06_angstrom": {"start": {"H286": [-0.25, -0.5, 1.44], "O278": [0.99, 0.83, -0.45], "Al218": [0.92, 0.61, 1.24], "Al174": [-0.92, -1.99, 1.06], "O206": [-0.83, -2.28, -0.68], "O177": [1.88, -1.71, -0.4], "Al200": [2.08, -0.17, -1.63], "O157": [0.63, -0.99, -2.54], "O197": [-2.56, 1.15, -0.22], "Al228": [0.92, 2.27, -1.49], "O175": [2.13, -0.52, 1.92], "Al178": [-2.62, 0.52, 1.42], "O217": [-2.41, -1.21, 1.4], "Al214": [0.76, -2.42, -1.52], "O274": [0.73, 2.2, 1.98], "O158": [-0.66, 2.31, -2.41], "O162": [2.08, 1.44, -2.59], "O281": [-1.77, 1.22, 2.89], "O232": [3.71, 0.09, -0.57], "O169": [-0.18, -3.35, 1.91], "O215": [0.42, 0.24, 3.87], "O171": [1.87, 3.41, -0.51], "Al241": [1.78, -0.91, 3.62], "Al273": [-1.38, -0.14, 4.15], "Al194": [0.81, 2.08, 3.9]}, "top, those over 0.1 Å from the start": {"H286": [0.0, 0.0, 0.0], "O278": [0.88, 0.79, -0.38], "Al218": [0.76, 0.53, 1.47], "Al174": [-0.75, -1.77, 1.01], "O215": [0.43, 0.24, 3.75]}, "end, those over 0.1 Å from the start": {"H286": [-0.04, 0.32, -0.8], "O278": [0.73, 0.82, -0.46], "Al218": [0.61, 0.41, 1.43], "Al174": [-0.84, -1.8, 1.12], "Al228": [0.87, 2.37, -1.51], "O217": [-2.49, -1.27, 1.32], "O171": [1.92, 3.31, -0.46]}}, "other_routes_in_r²SCAN": ["Its top lies 0.12 eV over the given one's."], "run_times": ["r²SCAN relaxation in our DFT code (285 atoms): 55 s on 16 vCPUs (AMD EPYC).", "r²SCAN single point with a search for lower states in our DFT code, 4 runs (285 atoms): 111 to 582 s each on 16 vCPUs (AMD EPYC, Intel Xeon).", "sketches of the reaction's routes from a model of springs: 6 s on 2 vCPUs (AMD EPYC).", "searches for saddles and their ends with a learned potential, and not DFT (285 atoms): 81 s on one shared H100.", "r²SCAN single point in our DFT code, 4 runs (285 atoms): 47 to 140 s each on 16 vCPUs (AMD EPYC 9755, Intel Xeon).", "r²SCAN relaxation of a reaction's end in our DFT code, 8 runs (285 atoms): 69 to 229 s each on 16 vCPUs (AMD EPYC, AMD EPYC 9R45, Intel Xeon).", "r²SCAN elastic band in our DFT code, 2 runs (285 atoms): 1,346 to 1,669 s each on 16 vCPUs (Intel Xeon).", "HSE06 relaxation in our DFT code (285 atoms): 322 s on 16 vCPUs (AMD EPYC).", "HSE06 single point with a search for lower states in our DFT code (285 atoms): 36 s on one H200.", "HSE06 relaxation of a reaction's end in our DFT code, 2 runs (285 atoms): 496 to 608 s each on 16 vCPUs (Intel Xeon).", "HSE06 elastic band in our DFT code (285 atoms): 2,404 s on 32 vCPUs (AMD EPYC).", "HSE06 single point with a search for lower states in our DFT code, 3 runs (285 atoms): 728 to 1,307 s each on 32 vCPUs (AMD EPYC, Intel Xeon).", "HISS single point with a search for lower states in our DFT code, 3 runs (285 atoms): 907 to 1,148 s each on 32 vCPUs (AMD EPYC, Intel Xeon).", "HISS single point with a search for lower states in our DFT code (285 atoms): 59 s on one H200.", "r²SCAN displacements of hydrogen in our DFT code, 3 runs (285 atoms): 252 to 489 s each on 16 vCPUs (AMD EPYC 9755, Intel Xeon)."]}